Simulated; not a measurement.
{"formula": "CaCuF4", "space_group": "I4_1/a", "property": "Bader charges", "method": {"name": "r²SCAN+U (U = 3 eV on Cu), with Bader's analysis of the density", "program": "our DFT code", "known_error": "In our tests on over 100 crystals, our DFT code's and VASP's mean charges of an element differed by 0.01 e in the median, and by about 0.3 e at most, in perchlorates, where our DFT code's match a calculation with all the electrons."}, "notes": ["A Bader charge is not an oxidation state: in a salt it's usually smaller, and in an alloy it also counts how the atoms share the space.", "Our own script averages the atoms' charges, and gives any maximum of the density on a bond between two like atoms of a non-metal or metalloid to those atoms.", "The remaining notes are on the crystal's structure and ground state.", "In our tests on five chlorides and bromides, the gap in r²SCAN with a U was up to 1.5 eV too narrow. We have tested no fluoride, whose gap may be several eV too narrow.", "r²SCAN+U can choose the wrong magnetic order, or give one to a crystal that really has none."], "values": {"mean_charges_e": {"Ca": 1.7, "Cu": 1.42, "F": -0.78}, "mean_basin_volumes_Å3": {"Ca": 11.1, "Cu": 11.1, "F": 13.6}}, "structure": {"origin_choice": 2, "cell": {"a": 5.404, "c": 10.5}, "sites": [["Ca", "4a", 0, 0.25, 0.125], ["Cu", "4b", 0, 0.25, 0.625], ["F", "16f", 0.1543, 0.0392, 0.3106]], "relaxed_in": "r²SCAN+U (U = 3 eV on Cu)", "starting_structure": "a calculated one from the Alexandria database"}, "ground_state": {"method": "r²SCAN+U", "program": "our DFT code", "energy_above_hull_meV_per_atom": 72, "magnetic_order": "antiferromagnetic"}, "notes_on_the_results": {"notes": ["The remaining notes are on the crystal's structure and ground state.", "The crystal lies 72 meV per atom above another structure of this formula, a measured one (COD 1534090) in space group I4/mcm."]}, "run_times": {"this_property": ["Our DFT code, r²SCAN+U single point with Bader charges (12 atoms, 245 k-points, spin-polarised): 54 s on 4 vCPUs (AMD EPYC)."]}}